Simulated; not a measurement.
{"formula": "ZrSn2F8", "space_group": "C2/m", "property": "relaxed structure and formation energy", "method": {"name": "r²SCAN+rVV10", "program": "dft", "known_error": "On layered crystals in our tests, it missed measured formation enthalpies by 0.08 eV per atom and volumes by 1.9% on average; but in 131 F-rich crystals, r²SCAN+rVV10, mostly without a U, made every volume smaller than the measured one, by 6% on average. Its competing phases and elements may have used any of our builds. Put on one zero, their energies agreed within 0.13 meV per atom in nine of ten, but about one magnetic run in fifty ended in another state."}, "notes": ["The values with spin–orbit coupling rest on a further run, with no atom moved. All the others leave it out.", "The hull is built from a list of measured and predicted phases of these elements, in the same method. Most of those were relaxed by a learned potential and then loosely by DFT, which in a few left the potential's cell as it was.", "In our tests the cohesive energies of 22 transition metals missed by 0.4 eV per atom on average, and a compound carries its elements' errors in proportion.", "A label such as F1 counts that element's sites, in the structure's order.", "The gap of a halide in r²SCAN+rVV10 is typically 25 to 35% too narrow, by our tests."], "structure": {"cell": {"a": 14.858, "b": 3.859, "c": 5.583, "beta": 112}, "sites": [["Zr", "2a", 0, 0, 0], ["Sn", "4i", 0.3248, 0, 0.3523], ["F", "4i", 0.0959, 0, 0.3922], ["F", "4i", 0.1278, 0, 0.9545], ["F", "4i", 0.2803, 0, 0.6779], ["F", "4i", 0.5013, 0, 0.7978]], "relaxed_in": "r²SCAN+rVV10", "before_relaxation": {"source": "a calculated one from the Alexandria database", "space_group": "C2/m", "cell": {"a": 15.798, "b": 3.891, "c": 5.665, "beta": 107.82}, "sites": [["Zr", "2a", 0, 0, 0], ["Sn", "4i", 0.3343, 0, 0.3865], ["F", "4i", 0.1004, 0, 0.3545], ["F", "4i", 0.1127, 0, 0.8956], ["F", "4i", 0.2678, 0, 0.6829], ["F", "4i", 0.4956, 0, 0.793]]}}, "values": {"formation_energy_eV_per_atom": -3.119, "energy_above_hull_meV_per_atom": 75, "cohesive_energy_eV_per_atom": 4.94, "band_gap_eV": 4.14, "gap_is_direct": false, "least_direct_gap_eV": 4.21, "density_g_per_cm3": 5.38, "volume_Å3_per_atom": 13.49, "magnetic_order": "none", "formation_energy_with_spin_orbit_eV_per_atom": -3.112, "band_gap_with_spin_orbit_eV": 4.12, "least_direct_gap_with_spin_orbit_eV": 4.19, "dimensions_of_bonding": 2, "is_polar": false, "nearest_neighbours_Å": {"Zr–F": 2.01, "Sn–F": 2.15}, "neighbours": {"Zr": "8 F (2 at 2.01, 2 at 2.12 and 4 at 2.24 Å) [distorted ZrF₈ cube]", "Sn": "10 F (1 at 2.15, 4 at 2.43 to 2.45 and 5 at 2.84 to 3.00 Å) [2 more F at 3.49 to 3.57 Å]", "F1": "1 Zr at 2.12 Å and 2 Sn at 2.43 Å", "F2": "1 Zr at 2.01 Å and 2 Sn at 2.84 Å", "F3": "3 Sn (1 at 2.15 and 2 at 2.45 Å)", "F4": "2 Zr at 2.24 Å (119° apart) and 1 Sn at 2.86 Å"}, "shortest_distances_of_other_pairs_Å": {"Sn–Sn": 3.76, "Zr–Zr": 3.86}, "lowest_mixture_of_other_formulas": [{"formula": "ZrSnF6", "space_group": "P2/c", "share_of_atoms": 0.727, "formation_energy_eV_per_atom": -3.475}, {"formula": "SnF2", "space_group": "Pbcn", "share_of_atoms": 0.273, "formation_energy_eV_per_atom": -2.446, "structure_is_from": "our own calculations"}], "energy_above_that_mixture_meV_per_atom": 75}, "notes_on_the_results": {"notes": ["DFT reaches this structure both by itself and after a learned potential has taken the relaxation's first steps. No distortion of lower symmetry was looked for, except any that an order of spins or orbitals brings, so the crystal may be unstable against one.", "Through its 8 F, Zr shares edges with 2 Zr and 8 Sn, and corners with 2 Sn. Through its 10 F, Sn shares faces with 2 Sn, edges with 4 Zr and 5 Sn, and a corner with 1 Zr.", "The strongest bonds, judged by their lengths, form layers, and the shortest contact between those is Sn–F at 2.84 Å.", "The formation energy is relative to ω-Zr (lower in r²SCAN+rVV10 than its usual form), grey Sn and F₂ molecules.", "Another structure of this formula, one from Alexandria in space group C2/m too but with its atoms arranged differently, lies 26 meV per atom below the crystal. That structure has a formation energy of −3.145 eV per atom and 16.7 Å³ per atom, and is listed with 11 atoms in its primitive cell. On its own mesh of k-points, that structure's gap is 4.2 eV in r²SCAN+rVV10.", "The SnF₂ in the mixture lies 5 meV per atom below a measured form, which is in space group C2/c (COD 1523455).", "No moments survive from a start with parallel spins.", "The band gap is indirect, from a point near k = (0.99, 0.39, −0.5) to Γ. The least direct gap lies at Γ. Here k is in the reciprocal axes of the conventional cell."]}, "run_times": {"relaxation_and_ground_state": ["The learned potential PET-MAD, first guess at the structure, which DFT may not use (11 atoms): 16 s on 4 vCPUs (AMD EPYC).", "r²SCAN+rVV10 single point, 3 runs (11 atoms): from 7 s (48 k-points) to 14 s (64 k-points, spin-polarised) on 4 vCPUs (AMD EPYC), summing to 34 s.", "r²SCAN+rVV10 relaxation, 2 runs (11 atoms): 7 s (315 k-points, 2 steps) and 16 s (64 k-points, 10 steps) on 16 vCPUs (AMD EPYC).", "r²SCAN+rVV10 relaxation, 2 runs (11 atoms): 7 s (48 k-points, 3 steps) and 14 s (36 k-points, 11 steps) on 4 vCPUs (AMD EPYC).", "r²SCAN+rVV10 single point with band energies (11 atoms, 64 k-points, bands at 147 k-points): 8 s on 16 vCPUs (AMD EPYC).", "r²SCAN+rVV10 single point with band energies, 2 runs (11 atoms, 64 k-points): 6 s (bands at 20 k-points) and 6 s (bands at 15 k-points) on 4 vCPUs (AMD EPYC).", "r²SCAN+rVV10+SOC single point with band energies (11 atoms, 48 k-points, bands at 12 k-points): 5 s on 16 vCPUs (AMD EPYC).", "Together these used 15 vCPU-minutes."]}}